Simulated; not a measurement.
{"formula": "Sc2In2S", "space_group": "R-3m", "property": "plasma frequency and Fermi velocity", "method": {"name": "r²SCAN", "program": "The DFT code and BoltzTraP2 26.3.1", "known_error": "In our tests on 28 metals, its plasma frequencies missed the measured ones by 13% in the median and were mostly too high, most of all in the magnets Fe and FeSn, at 1.7 and 2.6 times the measured."}, "notes": ["BoltzTraP2 interpolated the bands from 198 irreducible k-points. The sums over the Fermi surface are at 300 K, without spin–orbit coupling. The plasma frequency is Drude's, unscreened. All electrons are taken to have one mean free path λ, which isn't calculated. Correlations that make electrons heavier are left out."], "structure": {"cell": {"a": 3.526, "c": 31.459}, "sites": [["Sc", "6c", 0, 0, 0.2857], ["In", "6c", 0, 0, 0.4552], ["S", "3a", 0, 0, 0]], "relaxed_in": "r²SCAN", "starting_structure": "a calculated one from the Alexandria database"}, "values": {"plasma_frequency_eV": 4.43, "rms_fermi_velocity_1e5_m_per_s": 5.6, "resistivity_times_mean_free_path_1e-16_ohm_m2": 15.0, "lowest_plasma_frequency_eV": 3.17, "highest_plasma_frequency_eV": 4.94, "resistivity_times_mean_free_path_along_best_axis_1e-16_ohm_m2": 12.6, "resistivity_times_mean_free_path_along_worst_axis_1e-16_ohm_m2": 24.5}, "ground_state": {"method": "r²SCAN", "program": "dft", "energy_above_hull_meV_per_atom": 103, "magnetic_order": "none"}, "notes_on_the_results": {"notes": ["The plasma frequency is 4.94 eV in the ab plane and 3.17 along c, with a root mean square of 4.43. On their own k-mesh, these sums have 0.54 states per eV and atom at the Fermi level.", "The resistivity times λ is 12.6 × 10⁻¹⁶ Ω m² in the ab plane and 24.5 along c, with a harmonic mean of 15.0."]}, "run_times": {"this_property": ["r²SCAN single point with band energies, 3 runs (5 atoms, 432 k-points): from 9 s (bands at 88 k-points) to 14 s (bands at 320 k-points) on 4 vCPUs (AMD EPYC), summing to 36 s.", "BoltzTraP2, band interpolation and Boltzmann transport, 2 runs (5 atoms, 4 bands): 4 s (88 irreducible k-points) and 4 s (198 irreducible k-points) on 4 vCPUs (AMD EPYC).", "Together these used 2.9 vCPU-minutes."]}}